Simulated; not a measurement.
{"formula": "CrTi3Te8", "space_group": "R-3m", "property": "electric field gradients and quadrupole couplings", "method": {"name": "r²SCAN+rVV10", "program": "dft", "known_error": "In our tests on 74 crystals, none a known magnet or with a U, 83 quadrupole couplings lay typically 10% from the measured ones, but small ones can be far off, and in four salts with nearly degenerate d orbitals Fe's Mössbauer splittings were mostly 1.6 to 3 times too large."}, "notes": ["The gradients are for atoms at rest. Vzz is the tensor's principal value of largest size. A coupling is the size of eQVzz/h, for the isotope's tabulated quadrupole moment Q (Stone, IAEA, INDC(NDS)-0833, 2021). A site's number counts its element's sites in the structure's order.", "Spin–orbit coupling is left out, which can move the gradients at and beside Te. In our tests it moved some heavy elements' by next to nothing, and Bi's in Bi₂Se₃ by over half.", "The gradients are those of the magnetic state, whose order, uneven filling of the orbitals or slight distortion can give a site a gradient or an asymmetry that the structure's symmetry forbids. Where it makes a site's atoms differ, the largest is given. An NQR line leaves out the hyperfine field of that order, which would split it.", "The remaining notes are on the crystal's structure and ground state.", "r²SCAN+rVV10 can give a metal moments that are too large, or that the real one lacks, and can choose the wrong order."], "caution": "Some of these results are doubtful; see the notes after them.", "structure": {"cell": {"a": 7.513, "c": 20.558}, "sites": [["Cr", "3a", 0, 0, 0], ["Ti", "9e", 0.5, 0, 0], ["Te", "6c", 0, 0, 0.25], ["Te", "18h", 0.1649, 0.8351, 0.0824]], "relaxed_in": "r²SCAN+rVV10", "starting_structure": "a calculated one from the Alexandria database"}, "values": {"sites": {"Cr": {"Vzz_1e21_V_per_m2": -2.39, "asymmetry": 0.01, "isotope": "53Cr", "quadrupole_coupling_size_MHz": 8.67, "highest_NQR_line_MHz": 4.33}, "Ti": {"Vzz_1e21_V_per_m2": -2.8, "asymmetry": 0.05, "Vzz_axis": "along c", "isotope": "49Ti", "quadrupole_coupling_size_MHz": 16.7, "highest_NQR_line_MHz": 3.59}, "Te1": {"Vzz_1e21_V_per_m2": -14.1, "asymmetry": 0.02}, "Te2": {"Vzz_1e21_V_per_m2": -14.1, "asymmetry": 0.51}}}, "ground_state": {"method": "r²SCAN+rVV10", "program": "dft", "energy_above_hull_meV_per_atom": 13, "magnetic_order": "antiferromagnetic"}, "notes_on_the_results": {"notes": ["Among the atoms of Ti, Vzz lies along 3 different directions.", "At Cr, Te1 and Te2, a coarser mesh of k-points may change the gradient by up to a quarter, or by 0.04 × 10²¹ V/m² where it is small."]}, "run_times": {"this_property": ["r²SCAN+rVV10 single point with electric field gradients, 2 runs (24 atoms, spin-polarised): 2.0 min (144 k-points) and 7.0 min (294 k-points) on 16 vCPUs (AMD EPYC)."]}}